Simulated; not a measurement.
{"step": "Ru(OH)F4* → RuF4* + OH*", "face": "Ru(0001)", "about": "Part of a network of reactions for the thermal atomic layer deposition of Ru on itself. The slab was cut from the crystal at rev-vdW-DF2's lattice (a = 2.711, c = 4.276 Å), and is 6.4 Å thick, with its lowest 50% of atoms held. In rev-vdW-DF2's tests of this slab with Cl, CO and an adatom, a finer k-mesh than the energies' moved an energy of adsorption by up to 0.01 eV (0.5%), a wider cell (where the site was the same) by 0.01 eV (0.6%), and more held layers by 0.07 eV (3.3%), where the percentages are of those energies' mean size.", "method": "Plane-wave PAW DFT in our DFT code. rev-vdW-DF2 made the structures and vibrations, from starts that learned potentials proposed, and r²SCAN+rVV10, optB88-vdW and RPBE are single points on those structures. optB88-vdW is close kin to rev-vdW-DF2, so their agreement shows little, and RPBE has no dispersion, so it binds large fragments too weakly. A star marks what is adsorbed. Each fragment is alone in its cell on a clean face, where a film that grows is crowded and rough. Energies are electronic, with no zero-point energy unless they say so. The slab is Ru64, with its lowest 32 atoms held, in a cell of 1.02 nm² by 22.5 Å, with a dipole correction. Its k-mesh is 2×2 shifted for structures and 3×3 shifted for energies, which are extrapolated from a Gaussian smearing of 0.2 eV. Each energy had a search for lower electronic states. rev-vdW-DF2's also tested for a magnet, and the other methods have spin only where it found one. Wavenumbers are with the slab held still, so by the reduced mass the stretch of a bond to one of its atoms is too low, by up to about half where that atom is much the lighter. Reactants and products are each at their lowest found, and apart, from runs that aren't among those timed here. Atoms count as bonded within 1.22 times the sum of their covalent radii plus 0.1 Å, and hollows of different stacking aren't told apart.", "search": "The learned potential PET-MAD began 18 scans and 40 guesses with the bonds half made, and refined the lowest, which it also tried at 24 other places. Another learned potential climbed from 32 copies of the lowest tops. DFT tried 2 of the lowest paths, and a lower one may exist. Moves between sites and conformers are taken to be faster than the step. One calculator jumped between all these structures, which is the likely cause of any warning on its trajectory's energy.", "known_errors": ["Against 15 barriers of small molecules on Ru, Rh, Ir and NiAl, derived from measurements (three are those of functionals that match molecular beams, one of them RPBE), the mean absolute error was 0.41 eV (46% of the mean size) in rev-vdW-DF2, 0.50 (55%) in r²SCAN+rVV10, 0.35 (39%) in optB88-vdW and 0.16 (18%) in RPBE. On average rev-vdW-DF2 put the 7 from the gas 0.56 eV (77%) too low, the 5 splittings on the surface 0.29 eV (31%) too low and the 3 recombinations 0.28 eV (22%) too high. In rev-vdW-DF2, 29 differences between them of over 0.2 eV (0.87 on average) were 58% off, and 86% had the right sign. So rev-vdW-DF2 missed our pass mark (0.2 eV and 25%, with differences under 50% off and 85% right in sign). RPBE met it. Trends between faces are barely tested. No measured case had a halogen, a precursor or a large ligand, or was on Mo or a silicide.", "In all 26 whole reactions that were checked against tabulated enthalpies (of metal halides, carbonyls and RuO₄), all four methods put the way from the gaseous precursor to the film too far uphill, by a mean 1.6 to 1.9 eV a molecule (47% to 57% of the mean size). Their spread doesn't show this error, and how it's shared among the steps is unknown.", "A random 162 steps were searched again on PET-MAD alone, about three times as hard and from another seed. In rev-vdW-DF2 its top was over 0.1 eV lower (about 14% of a typical barrier) in 24, and that much higher in 11. Only 10 of the lower ones were converged saddles that lead to the products, and those were at most 0.5 eV lower.", "As a test of the program alone, VASP made r²SCAN+rVV10 single points on the same structures for 1099 steps of smaller fragments without spin. Its barriers differed from our DFT code's by a mean 0.004 eV (0.6% of their mean size), and by at most 0.03."], "outcome": "The top is a saddle that was converged on DFT's forces, with a negative curvature along its mode. DFT relaxations from its two sides gave the structures before and after it. Those could stop at 0.05 eV/Å, so either may be a shelf and no true minimum.", "top_above_the_reactants_eV": {"rev-vdW-DF2": 0.39, "r²SCAN+rVV10": 0.42, "optB88-vdW": 0.38, "RPBE": 0.46, "range": "0.08 eV, 19% of their mean size (0.04 eV without RPBE)"}, "reaction_energy_eV": {"rev-vdW-DF2": -0.18, "r²SCAN+rVV10": -0.22, "optB88-vdW": -0.24, "RPBE": -0.01, "range": "0.23 eV, 142% of their mean size (0.06 eV without RPBE)", "signs": "too near zero to tell"}, "rates": {"about": "By transition-state theory, at kT/h over the highest in free energy of the top and the two sides, with no tunnelling, diffusion or count of equivalent paths. Where two fragments meet, a constant is per site, and is to be multiplied by both coverages. The adsorbate's atoms vibrate harmonically on a rigid slab, with imaginary modes and those under 50 cm⁻¹ raised to that, which understates the entropy of what is loosely bound.", "°C": [200, 300, 400], "forward": {"rev-vdW-DF2_zero_point_change_to_the_top_eV": -0.06, "rev-vdW-DF2_prefactor_over_the_top_at_300_°C_per_s": "8.0e+12", "log10_rate_constant_per_s": {"rev-vdW-DF2": [9.3, 10.0, 10.4], "r²SCAN+rVV10": [9.0, 9.7, 10.3], "optB88-vdW": [9.5, 10.1, 10.6], "RPBE": [8.6, 9.4, 10.0], "range": [0.9, 0.7, 0.6], "range_without_RPBE": [0.5, 0.4, 0.3]}}, "backward": {"rev-vdW-DF2_zero_point_change_to_the_top_eV": 0.01, "rev-vdW-DF2_prefactor_over_the_top_at_300_°C_per_s": "3.4e+12", "log10_rate_constant_per_s": {"rev-vdW-DF2": [6.4, 7.5, 8.2], "r²SCAN+rVV10": [5.7, 6.9, 7.7], "optB88-vdW": [6.0, 7.1, 7.9], "RPBE": [7.5, 8.4, 9.0], "range": [1.8, 1.5, 1.3], "range_without_RPBE": [0.7, 0.6, 0.5]}}}, "in_rev-vdW-DF2": {"apart": {"Ru(OH)F4*": "Ru to 3 Ru; F to 1 Ru (×3); O to 1 Ru", "RuF4*": "Ru to 1 Ru; F to 1 Ru (×4)", "OH*": "O to 3 Ru"}, "along_the_path": {"before": {"eV_against_the_top_on_the_structures_mesh": -0.13, "parting_Ru1–O6_Å": 2.15, "bonded": "Ru to 3 Ru; F to 1 Ru (×3); O to 1 Ru"}, "top": {"eV_against_the_top_on_the_structures_mesh": 0.0, "parting_Ru1–O6_Å": 2.58, "bonded": "Ru to 3 Ru; F to 1 Ru (×3); O to 3 Ru"}, "after": {"eV_against_the_top_on_the_structures_mesh": -0.47, "parting_Ru1–O6_Å": 3.18, "bonded": "Ru to 3 Ru; F to 1 Ru (×3); O to 3 Ru"}}, "at_the_top": {"bonds_to_the_slab_Å": {"Ru1–Ru(s)": [2.4, 2.72, 3.08], "F2–Ru(s)": [2.12], "F3–Ru(s)": [2.14], "F5–Ru(s)": [2.11], "O6–Ru(s)": [2.18, 2.19, 2.34]}, "own_bonds_Å": {"Ru1–F2": 2.03, "Ru1–F3": 2.05, "Ru1–F4": 1.93, "Ru1–F5": 1.97, "O6–H7": 0.98}, "bader_charge_e": -1.55, "bader_charges_e": {"Ru1": 1.31, "F2": -0.61, "F3": -0.62, "F4": -0.58, "F5": -0.57, "O6": -1.09, "H7": 0.61}, "work_function_eV": {"clean": 5.3, "with_it": 5.96}, "d_band_centre_of_the_bonded_atoms_when_clean_eV": -1.46, "largest_move_of_a_slab_atom_Å": 0.12, "wavenumbers_cm-1": "97i 53 75 102 134 164 178 181 201 232 298 308 325 398 401 427 471 496 583 602 3476", "structure_Å": "Ru1 0.00 0.00 2.11; F2 -1.69 1.13 2.14; F3 1.79 -1.00 2.11; F4 -0.53 -0.84 3.76; F5 1.14 1.61 2.18; O6 -1.84 -1.73 1.61; H7 -1.92 -1.82 2.59; Ru(s) -0.40 -0.95 -0.06; Ru(s) -1.77 1.45 0.04; Ru(s) 0.99 1.51 0.08; Ru(s) 2.34 -0.95 0.05; Ru(s) -3.12 -0.97 0.02; Ru(s) -1.74 -3.23 0.02"}}, "run_times": ["a search for a fragment's poses with the learned potential PET-MAD (71 atoms): 399 s on 16 vCPUs (AMD EPYC).", "a search for a step's saddles with the learned potential PET-MAD (71 atoms): 2,094 s on 16 vCPUs (AMD EPYC).", "rev-vdW-DF2 search for a saddle and its ends in our DFT code, with the learned potential PET-MAD choosing the steps (71 atoms): 741 s on 16 vCPUs (AMD EPYC).", "rev-vdW-DF2 relaxation of a slab in our DFT code (64 atoms): 29 s on 16 vCPUs (AMD EPYC).", "rev-vdW-DF2 single point on a slab in our DFT code, with a search for lower electronic states, 3 runs (64 to 71 atoms): 16 to 355 s each on 16 vCPUs (AMD EPYC).", "r²SCAN+rVV10 single point on a slab in our DFT code, with a search for lower electronic states, 2 runs (64 to 71 atoms): 130 to 283 s each on 16 vCPUs (AMD EPYC).", "optB88-vdW single point on a slab in our DFT code, with a search for lower electronic states, 2 runs (64 to 71 atoms): 32 to 53 s each on 16 vCPUs (AMD EPYC).", "RPBE single point on a slab in our DFT code, with a search for lower electronic states, 2 runs (64 to 71 atoms): 24 to 41 s each on 16 vCPUs (AMD EPYC).", "searches for saddles and their ends with a learned potential, and not DFT (71 atoms): 19 s on one shared H100.", "rev-vdW-DF2 force constants of an adsorbate by finite differences in our DFT code, 2 runs (71 atoms): 308 to 359 s each on 16 vCPUs (AMD EPYC)."]}